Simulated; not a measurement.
{"formula": "Sr2CaAlGe2", "space_group": "Ibam", "property": "relaxed structure and formation energy", "method": {"name": "r²SCAN", "program": "dft", "known_error": "On alloys and other crystals with few anions or none in our tests, it missed measured formation enthalpies by 0.05 eV per atom and volumes by 1.5% on average. Its competing phases and elements may have used any of our builds. Put on one zero, their energies agreed within 0.13 meV per atom in nine of ten, but about one magnetic run in fifty ended in another state."}, "notes": ["A learned potential took the relaxation's first steps, and DFT finished it. No distortion of lower symmetry was looked for, except any that an order of spins or orbitals brings, so the crystal may be unstable against one.", "The hull is built from a list of measured and predicted phases of these elements, in the same method. Most of those were relaxed by a learned potential and then loosely by DFT, which in a few left the potential's cell as it was.", "The states at the Fermi level are averaged over about 0.1 eV.", "The formation energy is relative to fcc Sr (ferromagnetic in r²SCAN, unlike the real metal; the moments lower that metal by about 8 meV per Sr atom), fcc Ca, fcc Al and diamond Ge.", "Our list of phases has no other structure of this formula, so none was compared."], "caution": "Some of these results are doubtful; see the notes after them.", "values": {"formation_energy_eV_per_atom": -0.542, "energy_above_hull_meV_per_atom": 117, "cohesive_energy_eV_per_atom": 3.38, "band_gap_eV": 0.0, "states_at_fermi_level_per_eV_per_atom": 0.37, "unenhanced_sommerfeld_coefficient_mJ_per_K2_per_mol_of_atoms": 0.87, "density_g_per_cm3": 3.69, "volume_Å3_per_atom": 29.07, "magnetic_order": "ferromagnetic", "kind_of_order_is_decided_in_this_method": false, "net_moment_μB_per_formula_unit": 0.8, "dimensions_of_bonding": 3, "is_polar": false, "nearest_neighbours_Å": {"Al–Ge": 2.64, "Ca–Ge": 3.03, "Sr–Ge": 3.16}, "neighbours": {"Sr": "5 Ge at 3.16 to 3.81 Å, 2 Al at 3.30 Å, 2 Ca at 3.89 Å and 2 Sr at 4.00 Å", "Ca": "4 Ge at 3.03 Å, 2 Ca at 3.35 Å, 2 Al at 3.77 Å and 4 Sr at 3.89 Å", "Al": "4 Ge at 2.64 Å and 4 Sr at 3.30 Å", "Ge": "2 Al at 2.64 Å (79° apart), 2 Ca at 3.03 Å and 4 Sr (1 at 3.16, 1 at 3.23 and 2 at 3.58 Å) [1 more Sr at 3.81 Å]"}, "shortest_distances_of_other_pairs_Å": {"Al–Al": 3.35}, "lowest_mixture_of_other_formulas": [{"formula": "Sr3Al2Ge2", "space_group": "Immm", "share_of_atoms": 0.583, "formation_energy_eV_per_atom": -0.602, "structure_is_from": "the Materials Project"}, {"formula": "SrCaGe", "space_group": "Pnma", "share_of_atoms": 0.25, "formation_energy_eV_per_atom": -0.728, "structure_is_from": "the Materials Project"}, {"formula": "CaGe", "space_group": "Cmcm", "share_of_atoms": 0.167, "formation_energy_eV_per_atom": -0.757, "structure_is_from": "the Materials Project"}], "energy_above_that_mixture_meV_per_atom": 117}, "structure": {"cell": {"a": 7.535, "b": 13.826, "c": 6.696}, "sites": [["Sr", "8j", 0.1745, 0.3179, 0], ["Ca", "4a", 0, 0, 0.25], ["Al", "4b", 0.5, 0, 0.25], ["Ge", "8j", 0.2118, 0.5926, 0]], "relaxed_in": "r²SCAN", "before_relaxation": {"source": "a calculated one from the Alexandria database", "space_group": "Ibam", "cell": {"a": 7.521, "b": 13.974, "c": 6.738}, "sites": [["Sr", "8j", 0.1748, 0.3194, 0], ["Ca", "4a", 0, 0, 0.25], ["Al", "4b", 0.5, 0, 0.25], ["Ge", "8j", 0.2149, 0.5955, 0]]}}, "notes_on_the_results": {"notes": ["The magnetic order is undecided, since a rougher run with opposed spins, which are slight within the atomic spheres, ended near or below parallel spins and wasn't followed up. DFT often gives a metal weak moments that the real one lacks, so this one's may not be real."]}, "run_times": {"relaxation_and_ground_state": ["The learned potential PET-MAD, first guess at the structure, which DFT may not use (12 atoms): 12 s on 4 vCPUs (Intel Xeon).", "r²SCAN single point, 6 runs (12 atoms): from 7 s (96 k-points, light settings) to 44 s (96 k-points, spin-polarised, light settings) on 4 vCPUs (AMD EPYC), summing to 2.0 min.", "r²SCAN single point, 5 runs: from 8 s (12 atoms, 256 k-points) to 18 s (24 atoms, 48 k-points, spin-polarised, light settings) on 16 vCPUs (AMD EPYC), summing to 69 s.", "r²SCAN relaxation, 2 runs (12 atoms): 14 s (135 k-points, 5 steps) and 32 s (128 k-points, spin-polarised, 7 steps) on 16 vCPUs (AMD EPYC).", "r²SCAN single point with band energies (12 atoms, 256 k-points, bands at 115 k-points, spin-polarised): 36 s on 16 vCPUs (AMD EPYC).", "Together these used 49 vCPU-minutes."]}}